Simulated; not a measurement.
{"material": "Ga on BeTe(110)", "family": "semiconductors under one contact", "design": {"semiconductor": "BeTe", "face": "(110)", "contact": "Ga"}, "name": "Ga on BeTe(110)", "semiconductor": "BeTe", "semiconductor_face": "(110)", "contact": "Ga", "contact_structure": "α-gallium", "contact_space_group": "Cmce", "spin": "none, so any magnetic order is left out", "terminating_element": null, "segregated_element": null, "method": "Periodic cells of alternating semiconductor and contact, each with two interfaces and its own orientation of the contact, which takes the strain. The learned potential PET-MAD chose each cell's endings and arrangement. Our DFT code then relaxed all but the semiconductor's middle in r²SCAN (PAW, 480 eV). A barrier joins r²SCAN's Fermi level to the bulk's HSE06 band edges through the electrostatic potential in that middle, with spin–orbit coupling in the valence edge. It and the interface energy are means of the cell's two interfaces. The interface energy is against the bulk semiconductor and the strained contact, whose strain energy is the learned potential's, at the chemical potentials given, which are in the middle of any range that is left free, and against the pure element for any added atoms. That with no reservoir has each cell at the potentials that favour it least, of those that the two crystals allow. A relaxation has settled once its forces are under 0.12 eV/Å and the next step promises under 0.03 eV, or once they are under 0.35 eV/Å and two steps have gained under 0.03 eV.", "check_against_measurements": {"summary": "The calculated electron barriers were compared with 84 published values, for cleanly laid metals and a few silicides on 16 semiconductors, and their difference between two semiconductors under one contact was 0.42 eV off (root mean square), or 0.38 eV without two partly finished cases. Diamond, SiC, GaN and ZnO were then set aside, as their barriers had been 0.6 to 1.2 eV off in separate checks of changing the contact, and on the other eleven it was 0.30 eV off, against 0.58 eV for predicting none, with barriers that were 0.16 eV too low on average, and nearly 0.4 eV on ZnS, ZnTe and CdTe. The difference between two contacts on one III–V crystal was worse than predicting none, and so was that between two nitrides or other such compounds on Si or Ge. On Ge, counting a later comparison, six of the seven contacts that were calculated under 0.35 eV measure 0.49 to 0.60. The ordered alloys, InAs, GaSb, AlSb, AlP, BP, BAs, BeTe, CdSe, the polar faces of CdS, compound contacts on any of these but Si and Ge, hole barriers, interface energies and the effect of changing the face are unchecked.", "properties": {"electron barrier": {"bar": "missed, with an error in a change of 0.42 eV, against a bar of 0.40 and 1.50 for predicting no change, once two partly finished cases are counted", "least_change_taken_as_resolved": "0.45 eV"}}, "failed": {"a barrier's change between two contacts on one III–V crystal": "an error in a change of 0.22 eV, against a bar of 0.40 and 0.17 for predicting no change", "a barrier's change between two nitrides or other such compounds on Si or Ge": "an error in a change of 0.36 eV, against a bar of 0.40 and 0.26 for predicting no change"}}, "notes": ["every interface is clean and at 0 K; the search lets the outer 3 to 4 Å of each crystal mix, which for a reactive metal can take up most or all of the contact, as that may be only 11 Å thick", "the search is short and can miss the lowest arrangement, and the barriers have no image lowering or band bending", "the k-mesh is shifted to leave out the zone's centre, so states at a band's very edge aren't sampled; a negative barrier means that the Fermi level lies in the band, and its size is rough", "VASP supplied the band edges' small steps from the k-mesh to the true extrema, and the spin–orbit shift"], "caution": "Some of these results are doubtful; see the notes after them.", "electron_barrier_eV": 1.39, "hole_barrier_eV": 1.02, "hse06_band_gap_eV": 2.41, "interface_energy_J_per_m2": 0.55, "interface_energy_with_no_reservoir_J_per_m2": 0.8, "values_are": "means over the cells", "cells_without_a_result": 0, "barrier_standard_error_eV": 0.07, "barrier_standard_error_is": "from the 0.14 eV by which such a contact's cells usually scatter", "chemical_potentials_against_the_elements_eV": {"Be": -0.47, "Te": -0.47, "Ga": 0.0}, "cells": [{"contact_face": "(001)", "contact_strains_percent": [4.3, 2.3], "area_angstrom2": 90.6, "formula": "Be50Ga69Te56", "electron_barrier_eV": 1.26, "hole_barrier_eV": 1.15, "interface_energy_J_per_m2": 0.54, "rough_electron_barriers_at_the_semiconductors_upper_and_lower_faces_from_the_field_in_its_middle_eV": [1.34, 1.19], "k_mesh": [4, 2, 1], "largest_force_eV_per_angstrom": 0.062, "relaxation_settled": true, "thickest_mixed_layer_angstrom": 0.0, "contact_atoms": 69, "contact_atoms_over_3.6_angstrom_from_the_semiconductors": 56, "structure_from_the_learned_potential": {"lattice_angstrom": [[-8.005, 0.0, 0.0], [-4.002, -11.32, 0.0], [-1.208, 1.99, 42.91]], "species": ["Ga", "Ga", "Ga", "Ga", "Ga", "Ga", "Ga", "Ga", "Ga", "Ga", "Ga", "Ga", "Ga", "Ga", "Ga", "Ga", "Ga", "Ga", "Ga", "Ga", "Te", "Te", "Te", "Te", "Be", "Be", "Te", "Te", "Te", "Be", "Be", "Te", "Be", "Be", "Be", "Be", "Be", "Te", "Te", "Te", "Te", "Te", "Te", "Te", "Te", "Be", "Be", "Be", "Be", "Te", "Te", "Te", "Te", "Be", "Be", "Be", "Be", "Te", "Te", "Te", "Te", "Be", "Be", "Be", "Be", "Te", "Te", "Te", "Te", "Be", "Be", "Be", "Be", "Te", "Te", "Te", "Te", "Be", "Be", "Be", "Be", "Te", "Te", "Te", "Te", "Be", "Be", "Be", "Be", "Te", "Te", "Te", "Te", "Be", "Be", "Be", "Be", "Te", "Te", "Te", "Te", "Be", "Be", "Be", "Be", "Be", "Be", "Be", "Be", "Te", "Te", "Te", "Te", "Te", "Te", "Te", "Be", "Te", "Be", "Be", "Be", "Te", "Be", "Te", "Te", "Ga", "Ga", "Ga", "Te", "Ga", "Ga", "Ga", "Ga", "Ga", "Ga", "Ga", "Ga", "Ga", "Ga", "Ga", "Ga", "Ga", "Ga", "Ga", "Ga", "Ga", "Ga", "Ga", "Ga", "Ga", "Ga", "Ga", "Ga", "Ga", "Ga", "Ga", "Ga", "Ga", "Ga", "Ga", "Ga", "Ga", "Ga", "Ga", "Ga", "Ga", "Ga", "Ga", "Ga", "Ga", "Ga", "Ga", "Ga", "Ga", "Ga"], "cartesian_positions_angstrom": [[-4.385, -9.762, -16.362], [-8.213, -3.8, -16.065], [-4.92, -5.621, -16.107], [-8.042, -9.247, -15.933], [-4.089, -2.665, -15.897], [-6.493, -1.67, -15.94], [-10.376, -5.832, -15.751], [-1.656, -1.32, -15.665], [-5.922, -7.882, -15.588], [-11.668, -11.405, -14.382], [-8.178, -11.61, -14.812], [-2.401, -8.29, -16.08], [-7.865, -6.279, -14.967], [-2.243, -3.679, -14.539], [-6.092, -3.993, -14.62], [-6.019, -10.166, -14.252], [-9.882, -9.677, -13.956], [-6.005, -3.062, -12.327], [-5.914, -8.602, -12.312], [-2.069, -2.984, -12.237], [-8.038, -6.964, -12.15], [-4.064, -1.216, -12.089], [-3.885, -6.907, -12.22], [-8.011, -1.318, -11.963], [-9.993, -8.411, -12.05], [-7.978, -5.691, -10.038], [-5.969, -4.327, -9.968], [-2.01, -4.327, -9.942], [-10.007, -9.833, -10.028], [-3.996, -5.79, -10.058], [-4.042, 0.059, -9.983], [-6.0, -9.921, -9.952], [-7.972, 0.058, -9.932], [-2.002, -2.815, -7.984], [-5.992, -2.832, -7.992], [-10.007, -8.49, -7.984], [-6.004, -8.474, -7.972], [-8.005, -7.078, -8.023], [-4.002, -7.093, -8.002], [-4.007, -1.412, -8.033], [-7.99, -1.425, -8.009], [-10.006, -9.905, -6.004], [-6.004, -9.905, -6.004], [-6.004, -4.245, -6.004], [-2.001, -4.245, -6.004], [-8.005, -5.66, -6.004], [-4.002, -5.66, -6.004], [-4.002, 0.0, -6.004], [-8.005, 0.0, -6.004], [-8.005, -7.075, -4.002], [-4.002, -7.075, -4.002], [-4.002, -1.415, -4.002], [-8.005, -1.415, -4.002], [-6.004, -2.83, -4.002], [-2.001, -2.83, -4.002], [-6.004, -8.49, -4.002], [-10.006, -8.49, -4.002], [-6.004, -4.245, -2.001], [-2.001, -4.245, -2.001], [-6.004, -9.905, -2.001], [-10.006, -9.905, -2.001], [-4.002, 0.0, -2.001], [-8.005, 0.0, -2.001], [-4.002, -5.66, -2.001], [-8.005, -5.66, -2.001], [-4.002, -1.415, 0.0], [-8.005, -1.415, 0.0], [-4.002, -7.075, 0.0], [-8.005, -7.075, 0.0], [-6.004, -8.49, 0.0], [-10.006, -8.49, 0.0], [-2.001, -2.83, 0.0], [-6.004, -2.83, 0.0], [-6.004, -9.905, 2.001], [-10.006, -9.905, 2.001], [-2.001, -4.245, 2.001], [-6.004, -4.245, 2.001], [-4.002, -5.66, 2.001], [-8.005, -5.66, 2.001], [0.0, 0.0, 2.001], [-4.002, 0.0, 2.001], [-4.002, -7.075, 4.002], [-8.005, -7.075, 4.002], [-8.005, -1.415, 4.002], [-4.002, -1.415, 4.002], [-2.001, -2.83, 4.002], [-6.004, -2.83, 4.002], [-10.006, -8.49, 4.002], [-6.004, -8.49, 4.002], [-2.001, -4.245, 6.004], [-6.004, -4.245, 6.004], [-10.006, -9.905, 6.004], [-6.004, -9.905, 6.004], [0.0, 0.0, 6.004], [-4.002, 0.0, 6.004], [-8.005, -5.66, 6.004], [-4.002, -5.66, 6.004], [-4.0, -7.084, 8.002], [-8.009, -7.088, 8.001], [-8.01, -1.421, 8.01], [-4.0, -1.415, 8.013], [-6.006, -2.829, 7.987], [-6.002, -8.491, 7.994], [-10.011, -8.503, 8.001], [-2.005, -2.841, 8.01], [-8.014, -5.654, 9.974], [-3.998, 0.013, 10.0], [-8.012, 0.0, 9.994], [-4.007, -5.672, 9.988], [-6.008, -4.26, 9.978], [-10.016, -9.921, 10.019], [-5.998, -9.905, 10.016], [-2.008, -4.257, 10.03], [-8.019, -7.123, 11.942], [-3.991, -1.459, 11.972], [-8.013, -1.47, 11.971], [-6.002, -2.816, 11.929], [-4.01, -7.035, 12.018], [-10.056, -8.494, 11.994], [-5.984, -8.46, 11.983], [-1.994, -2.935, 12.105], [-5.911, -4.119, 13.957], [-3.973, -5.614, 14.033], [-6.025, -9.854, 14.043], [-10.052, -9.581, 14.158], [-4.156, -0.117, 14.312], [-7.996, -5.769, 14.248], [-7.93, -0.144, 14.303], [-2.056, -4.131, 14.248], [-4.425, -6.796, 15.961], [-7.166, -6.868, 16.286], [-4.443, -1.065, 16.546], [-7.676, -1.094, 16.577], [-6.04, -3.04, 16.531], [-5.808, -8.96, 16.623], [-3.121, -8.503, 17.535], [-5.593, -5.169, 17.762], [-9.877, -10.752, 17.932], [-2.374, -1.408, 17.921], [-8.528, -3.279, 17.919], [-3.058, -5.881, 17.974], [-8.197, -8.692, 17.931], [-4.794, -10.666, 18.188], [-8.567, -5.806, 18.06], [-5.014, -2.522, 18.998], [-2.407, -2.722, 20.228], [-6.484, -0.365, 20.265], [-6.597, -9.518, 20.012], [-10.652, -7.265, 20.215], [-6.66, -4.992, 20.102], [-3.976, -9.431, 20.379], [-7.96, -7.249, 20.207], [-3.909, -4.838, 20.192], [-7.731, -2.573, 20.304], [-3.757, -0.387, 20.273], [-2.422, -1.192, 22.508], [-10.468, -10.258, 22.529], [-6.42, -7.988, 22.322], [-10.408, -5.748, 22.482], [-6.445, -3.498, 22.384], [-5.209, -10.315, 22.645], [-9.126, -8.128, 22.406], [-5.116, -5.831, 22.341], [-9.128, -3.567, 22.519], [-5.117, -1.322, 22.393], [-2.544, -2.737, 24.693], [-6.546, -0.59, 24.62], [-6.561, -9.511, 24.8], [-10.531, -7.392, 24.624], [-6.535, -5.056, 24.587], [-3.87, -9.527, 24.838], [-7.824, -7.257, 24.668], [-3.88, -4.965, 24.61], [-7.831, -2.746, 24.794], [-3.848, -0.456, 24.746]]}, "structure_relaxed_in_r2scan": {"lattice_angstrom": [[-8.005, 0.0, 0.0], [-4.002, -11.32, 0.0], [-1.078, 1.994, 42.964]], "species": ["Ga", "Ga", "Ga", "Ga", "Ga", "Ga", "Ga", "Ga", "Ga", "Ga", "Ga", "Ga", "Ga", "Ga", "Ga", "Ga", "Ga", "Ga", "Ga", "Ga", "Te", "Te", "Te", "Te", "Be", "Be", "Te", "Te", "Te", "Be", "Be", "Te", "Be", "Be", "Be", "Be", "Be", "Te", "Te", "Te", "Te", "Te", "Te", "Te", "Te", "Be", "Be", "Be", "Be", "Te", "Te", "Te", "Te", "Be", "Be", "Be", "Be", "Te", "Te", "Te", "Te", "Be", "Be", "Be", "Be", "Te", "Te", "Te", "Te", "Be", "Be", "Be", "Be", "Te", "Te", "Te", "Te", "Be", "Be", "Be", "Be", "Te", "Te", "Te", "Te", "Be", "Be", "Be", "Be", "Te", "Te", "Te", "Te", "Be", "Be", "Be", "Be", "Te", "Te", "Te", "Te", "Be", "Be", "Be", "Be", "Be", "Be", "Be", "Be", "Te", "Te", "Te", "Te", "Te", "Te", "Te", "Be", "Te", "Be", "Be", "Be", "Te", "Be", "Te", "Te", "Ga", "Ga", "Ga", "Te", "Ga", "Ga", "Ga", "Ga", "Ga", "Ga", "Ga", "Ga", "Ga", "Ga", "Ga", "Ga", "Ga", "Ga", "Ga", "Ga", "Ga", "Ga", "Ga", "Ga", "Ga", "Ga", "Ga", "Ga", "Ga", "Ga", "Ga", "Ga", "Ga", "Ga", "Ga", "Ga", "Ga", "Ga", "Ga", "Ga", "Ga", "Ga", "Ga", "Ga", "Ga", "Ga", "Ga", "Ga", "Ga", "Ga"], "cartesian_positions_angstrom": [[-4.47, -9.8, -16.554], [-8.299, -3.927, -16.099], [-4.852, -5.673, -16.099], [-8.083, -9.17, -15.909], [-4.213, -2.402, -15.913], [-6.751, -1.742, -16.032], [-10.323, -5.834, -15.713], [-1.565, -1.332, -15.695], [-5.89, -7.882, -15.551], [-11.591, -11.371, -14.372], [-8.161, -11.518, -14.753], [-2.507, -8.288, -16.053], [-7.859, -6.325, -14.945], [-2.45, -3.607, -14.619], [-6.048, -4.0, -14.718], [-5.933, -10.17, -14.297], [-9.893, -9.603, -13.959], [-5.997, -3.082, -12.389], [-5.884, -8.598, -12.34], [-2.067, -2.993, -12.292], [-8.012, -6.953, -12.13], [-4.066, -1.215, -12.085], [-3.868, -6.889, -12.183], [-7.995, -1.34, -11.966], [-9.964, -8.39, -12.033], [-7.971, -5.672, -10.035], [-5.961, -4.308, -9.975], [-2.005, -4.306, -9.952], [-10.003, -9.836, -10.019], [-3.989, -5.772, -10.043], [-4.037, 0.056, -9.986], [-5.992, -9.926, -9.958], [-7.966, 0.034, -9.944], [-1.997, -2.818, -7.999], [-5.988, -2.831, -8.006], [-10.002, -8.489, -7.996], [-5.999, -8.482, -7.988], [-7.999, -7.076, -8.016], [-3.997, -7.09, -7.99], [-4.001, -1.409, -8.019], [-7.987, -1.422, -7.994], [-10.006, -9.905, -6.004], [-6.004, -9.905, -6.004], [-6.004, -4.245, -6.004], [-2.001, -4.245, -6.004], [-8.005, -5.66, -6.004], [-4.002, -5.66, -6.004], [-4.002, 0.0, -6.004], [-8.005, 0.0, -6.004], [-8.005, -7.075, -4.002], [-4.002, -7.075, -4.002], [-4.002, -1.415, -4.002], [-8.005, -1.415, -4.002], [-6.004, -2.83, -4.002], [-2.001, -2.83, -4.002], [-6.004, -8.49, -4.002], [-10.006, -8.49, -4.002], [-6.004, -4.245, -2.001], [-2.001, -4.245, -2.001], [-6.004, -9.905, -2.001], [-10.006, -9.905, -2.001], [-4.002, 0.0, -2.001], [-8.005, 0.0, -2.001], [-4.002, -5.66, -2.001], [-8.005, -5.66, -2.001], [-4.002, -1.415, 0.0], [-8.005, -1.415, 0.0], [-4.002, -7.075, 0.0], [-8.005, -7.075, 0.0], [-6.004, -8.49, 0.0], [-10.006, -8.49, 0.0], [-2.001, -2.83, 0.0], [-6.004, -2.83, 0.0], [-6.004, -9.905, 2.001], [-10.006, -9.905, 2.001], [-2.001, -4.245, 2.001], [-6.004, -4.245, 2.001], [-4.002, -5.66, 2.001], [-8.005, -5.66, 2.001], [0.0, 0.0, 2.001], [-4.002, 0.0, 2.001], [-4.002, -7.075, 4.002], [-8.005, -7.075, 4.002], [-8.005, -1.415, 4.002], [-4.002, -1.415, 4.002], [-2.001, -2.83, 4.002], [-6.004, -2.83, 4.002], [-10.006, -8.49, 4.002], [-6.004, -8.49, 4.002], [-2.001, -4.245, 6.004], [-6.004, -4.245, 6.004], [-10.006, -9.905, 6.004], [-6.004, -9.905, 6.004], [0.0, 0.0, 6.004], [-4.002, 0.0, 6.004], [-8.005, -5.66, 6.004], [-4.002, -5.66, 6.004], [-3.998, -7.076, 7.999], [-8.008, -7.079, 7.997], [-8.008, -1.414, 8.003], [-4.0, -1.408, 8.008], [-6.003, -2.822, 7.994], [-6.0, -8.485, 8.0], [-10.008, -8.498, 8.007], [-2.003, -2.832, 8.015], [-8.007, -5.64, 9.98], [-3.995, 0.019, 10.009], [-8.008, 0.004, 10.003], [-4.004, -5.656, 9.993], [-6.002, -4.245, 9.973], [-10.013, -9.91, 10.011], [-5.995, -9.896, 10.004], [-2.005, -4.243, 10.02], [-8.009, -7.099, 11.94], [-3.99, -1.435, 11.981], [-8.004, -1.451, 11.977], [-5.995, -2.804, 11.935], [-4.011, -7.023, 12.004], [-10.044, -8.469, 11.982], [-5.982, -8.457, 11.98], [-1.992, -2.912, 12.094], [-5.915, -4.102, 13.963], [-3.977, -5.607, 14.024], [-6.015, -9.874, 14.014], [-10.042, -9.52, 14.145], [-4.182, -0.088, 14.347], [-8.005, -5.755, 14.28], [-7.877, -0.13, 14.344], [-2.069, -4.114, 14.216], [-4.475, -6.758, 15.951], [-7.182, -6.82, 16.34], [-4.542, -0.979, 16.622], [-7.476, -1.042, 16.628], [-6.002, -3.098, 16.56], [-5.838, -8.943, 16.558], [-3.232, -8.494, 17.489], [-5.59, -5.198, 17.816], [-9.927, -10.616, 18.008], [-2.449, -1.405, 17.938], [-8.627, -3.216, 17.86], [-3.079, -5.931, 17.99], [-8.156, -8.709, 17.91], [-4.901, -10.672, 18.082], [-8.62, -5.754, 18.059], [-5.003, -2.674, 19.109], [-2.328, -2.771, 20.225], [-6.428, -0.415, 20.291], [-6.584, -9.562, 20.022], [-10.641, -7.311, 20.232], [-6.67, -5.066, 20.148], [-3.918, -9.506, 20.252], [-8.001, -7.29, 20.196], [-3.796, -4.886, 20.243], [-7.692, -2.612, 20.264], [-3.721, -0.464, 20.319], [-2.412, -1.185, 22.531], [-10.536, -10.224, 22.502], [-6.454, -7.941, 22.26], [-10.434, -5.748, 22.513], [-6.452, -3.475, 22.406], [-5.273, -10.263, 22.59], [-9.165, -8.113, 22.436], [-5.142, -5.795, 22.389], [-9.142, -3.576, 22.527], [-5.144, -1.283, 22.478], [-2.534, -2.764, 24.701], [-6.563, -0.558, 24.661], [-6.581, -9.579, 24.805], [-10.504, -7.392, 24.698], [-6.52, -5.065, 24.637], [-3.882, -9.528, 24.761], [-7.783, -7.285, 24.689], [-3.855, -4.978, 24.66], [-7.762, -2.764, 24.766], [-3.857, -0.471, 24.791]]}}, {"contact_face": "(110)", "contact_strains_percent": [-0.3, -5.0], "area_angstrom2": 113.3, "formula": "Be58Ga82Te65", "electron_barrier_eV": 1.51, "hole_barrier_eV": 0.9, "interface_energy_J_per_m2": 0.54, "k_mesh": [4, 2, 1], "largest_force_eV_per_angstrom": 0.064, "relaxation_settled": true, "thickest_mixed_layer_angstrom": 0.1, "contact_atoms": 82, "contact_atoms_over_3.6_angstrom_from_the_semiconductors": 66, "structure_from_the_learned_potential": {"lattice_angstrom": [[-8.005, 5.66, 0.0], [-4.002, -11.32, 0.0], [1.88, -2.223, 40.03]], "species": ["Ga", "Ga", "Ga", "Ga", "Ga", "Ga", "Ga", "Ga", "Ga", "Ga", "Ga", "Ga", "Ga", "Ga", "Ga", "Ga", "Ga", "Ga", "Ga", "Ga", "Ga", "Ga", "Ga", "Be", "Te", "Te", "Te", "Te", "Te", "Be", "Te", "Te", "Be", "Te", "Be", "Be", "Be", "Te", "Be", "Te", "Be", "Be", "Be", "Be", "Be", "Te", "Te", "Te", "Te", "Te", "Te", "Te", "Te", "Te", "Te", "Be", "Be", "Be", "Be", "Be", "Te", "Te", "Te", "Te", "Te", "Be", "Be", "Be", "Be", "Be", "Te", "Te", "Te", "Te", "Te", "Be", "Be", "Be", "Be", "Be", "Te", "Te", "Te", "Te", "Te", "Be", "Be", "Be", "Be", "Be", "Te", "Te", "Te", "Te", "Te", "Be", "Be", "Be", "Be", "Be", "Te", "Te", "Te", "Te", "Te", "Be", "Be", "Be", "Be", "Be", "Te", "Te", "Te", "Te", "Te", "Be", "Be", "Be", "Be", "Be", "Te", "Te", "Te", "Te", "Te", "Be", "Be", "Be", "Be", "Be", "Be", "Be", "Te", "Be", "Te", "Te", "Be", "Te", "Be", "Te", "Te", "Te", "Be", "Te", "Te", "Ga", "Te", "Ga", "Ga", "Ga", "Ga", "Ga", "Ga", "Ga", "Ga", "Ga", "Ga", "Ga", "Ga", "Ga", "Ga", "Ga", "Ga", "Ga", "Ga", "Ga", "Ga", "Ga", "Ga", "Ga", "Ga", "Ga", "Ga", "Ga", "Ga", "Ga", "Ga", "Ga", "Ga", "Ga", "Ga", "Ga", "Ga", "Ga", "Ga", "Ga", "Ga", "Ga", "Ga", "Ga", "Ga", "Ga", "Ga", "Ga", "Ga", "Ga", "Ga", "Ga", "Ga", "Ga", "Ga", "Ga", "Ga", "Ga", "Ga"], "cartesian_positions_angstrom": [[-4.588, -0.357, -16.517], [-2.341, -4.039, -16.549], [-6.721, -5.861, -16.446], [-6.428, 3.551, -16.173], [-8.747, -2.283, -16.263], [-4.372, -9.582, -16.117], [-4.272, -5.525, -15.818], [-6.19, -2.168, -15.864], [-2.107, -0.199, -15.572], [-7.903, -8.031, -15.667], [-7.398, 0.206, -15.865], [-8.828, 3.363, -15.246], [-10.524, -1.13, -14.642], [-10.27, -3.88, -14.642], [-8.306, -5.446, -14.436], [-5.945, -4.172, -14.436], [-6.161, -9.268, -14.223], [-4.317, 0.65, -14.159], [-6.646, 1.888, -14.028], [-9.296, 1.03, -14.104], [-10.092, -2.957, -12.296], [-1.784, -2.927, -12.306], [-5.999, -3.078, -12.238], [-6.002, -8.387, -12.116], [-3.968, -1.322, -12.14], [-7.897, 4.552, -12.112], [-8.061, -7.017, -12.112], [-7.964, -1.307, -12.1], [-4.107, -6.876, -12.054], [-6.102, 2.948, -11.995], [-2.015, 1.481, -10.084], [-6.003, 1.428, -10.063], [-3.981, 0.021, -10.05], [-10.009, -4.275, -9.938], [-8.033, -5.697, -10.02], [-0.042, 0.037, -9.988], [-7.964, -0.046, -10.009], [-1.961, -4.278, -9.954], [-3.963, -5.673, -9.968], [-6.0, -4.325, -9.888], [-6.014, -8.503, -8.018], [-6.015, 2.814, -8.016], [-9.992, -2.813, -7.979], [-1.992, -2.81, -7.986], [-5.996, -2.802, -7.971], [-3.993, -1.399, -8.039], [-8.009, 4.252, -8.013], [-8.017, -7.093, -8.012], [-7.993, -1.416, -7.998], [-3.995, -7.094, -7.994], [-6.004, -4.245, -6.004], [-6.004, 1.415, -6.004], [-2.001, -4.245, -6.004], [-6.004, -9.905, -6.004], [-10.006, -4.245, -6.004], [-4.002, 0.0, -6.004], [-8.005, -5.66, -6.004], [0.0, 0.0, -6.004], [-4.002, -5.66, -6.004], [-8.005, 0.0, -6.004], [-4.002, -1.415, -4.002], [-8.005, -7.075, -4.002], [-8.005, 4.245, -4.002], [-4.002, -7.075, -4.002], [-8.005, -1.415, -4.002], [-6.004, -8.49, -4.002], [-6.004, -2.83, -4.002], [-10.006, -2.83, -4.002], [-2.001, -2.83, -4.002], [-6.004, 2.83, -4.002], [-6.004, -9.905, -2.001], [-6.004, -4.245, -2.001], [-10.006, -4.245, -2.001], [-2.001, -4.245, -2.001], [-6.004, 1.415, -2.001], [-4.002, -5.66, -2.001], [-4.002, 0.0, -2.001], [-8.005, 0.0, -2.001], [-4.002, -11.32, -2.001], [-8.005, -5.66, -2.001], [-4.002, -7.075, 0.0], [-4.002, -1.415, 0.0], [-8.005, -1.415, 0.0], [-8.005, 4.245, 0.0], [-8.005, -7.075, 0.0], [-2.001, -2.83, 0.0], [-6.004, -8.49, 0.0], [-6.004, 2.83, 0.0], [-10.006, -2.83, 0.0], [-6.004, -2.83, 0.0], [-2.001, -4.245, 2.001], [-6.004, -9.905, 2.001], [-6.004, 1.415, 2.001], [-10.006, -4.245, 2.001], [-6.004, -4.245, 2.001], [-4.002, -11.32, 2.001], [-4.002, -5.66, 2.001], [-8.005, -5.66, 2.001], [-8.005, 0.0, 2.001], [-4.002, 0.0, 2.001], [-8.005, 4.245, 4.002], [-4.002, -7.075, 4.002], [-8.005, -7.075, 4.002], [-8.005, -1.415, 4.002], [-4.002, -1.415, 4.002], [-10.006, -2.83, 4.002], [-2.001, -2.83, 4.002], [-6.004, -2.83, 4.002], [-6.004, 2.83, 4.002], [-6.004, -8.49, 4.002], [-10.006, -4.245, 6.004], [-2.001, -4.245, 6.004], [-6.004, -4.245, 6.004], [-6.004, 1.415, 6.004], [-6.004, -9.905, 6.004], [-8.005, 0.0, 6.004], [-4.002, -11.32, 6.004], [-4.002, 0.0, 6.004], [-8.005, -5.66, 6.004], [-4.002, -5.66, 6.004], [-8.013, -1.419, 8.001], [-4.009, -7.076, 8.005], [-8.007, 4.238, 8.017], [-3.999, -1.41, 8.028], [-8.004, -7.09, 8.008], [-10.015, -2.807, 7.961], [-2.005, -2.816, 7.99], [-6.011, 2.831, 8.006], [-6.005, -2.804, 7.978], [-6.0, -8.515, 8.018], [-8.025, -0.03, 10.002], [-3.998, -5.669, 10.001], [-2.003, -4.253, 9.974], [-8.018, 5.632, 10.021], [-6.012, 1.353, 9.987], [-10.021, -4.264, 9.918], [-8.027, -5.643, 9.97], [-6.01, -4.263, 9.946], [-3.976, -0.04, 10.069], [-1.989, 1.415, 10.046], [-8.024, -1.151, 12.154], [-4.114, -6.845, 12.11], [-5.94, -8.439, 12.02], [-7.947, -7.073, 11.96], [-7.972, 4.504, 12.182], [-10.082, -2.817, 12.162], [-3.993, -1.174, 12.245], [-1.97, -2.886, 12.312], [-6.087, 2.632, 12.375], [-6.009, -2.886, 12.253], [-9.708, 1.608, 14.466], [-5.975, -9.161, 14.176], [-9.86, -4.183, 14.165], [-6.092, 1.733, 14.733], [-6.27, -3.926, 14.46], [-8.109, -5.886, 14.371], [-12.075, -4.761, 15.277], [-9.831, -0.617, 15.478], [-2.603, -2.03, 15.832], [-4.411, -7.442, 15.586], [-3.933, 2.884, 15.744], [-6.208, 4.513, 15.743], [-7.72, -2.313, 15.796], [-6.004, -0.269, 16.349], [-6.44, -5.882, 16.266], [-4.154, -4.29, 16.025], [-2.521, 0.473, 16.117], [-8.088, 2.751, 16.232], [-10.187, -3.057, 16.452], [-8.232, -4.272, 17.682], [-6.705, 1.671, 18.054], [-6.405, -7.941, 17.846], [-10.825, -0.034, 17.821], [-4.513, -1.914, 17.674], [-8.392, 5.363, 17.609], [-5.681, -4.186, 18.288], [-4.094, 1.334, 18.091], [-3.929, -8.163, 18.265], [-8.202, -0.491, 17.949], [-1.924, -2.319, 18.397], [-9.87, -6.17, 18.262], [-5.892, -6.181, 19.759], [-3.639, -0.458, 19.825], [-11.568, -4.406, 19.784], [-7.699, -2.397, 19.48], [-9.608, 1.271, 19.753], [-5.673, 3.266, 19.87], [-3.274, -6.481, 20.243], [-1.047, -0.825, 20.329], [-9.064, -4.508, 20.244], [-5.161, -2.53, 20.31], [-7.114, 1.141, 20.579], [-7.21, -8.458, 20.332], [-7.641, -5.874, 21.704], [-5.562, -0.274, 21.925], [-5.476, -9.747, 21.578], [-9.619, -2.092, 21.565], [-3.57, -4.053, 21.528], [-7.432, 3.654, 21.842], [-5.096, -6.043, 22.237], [-2.97, -0.4, 22.383], [-10.954, -4.124, 22.546], [-7.1, -2.515, 22.1], [-8.948, 1.567, 22.352], [-8.861, -7.873, 22.581]]}, "structure_relaxed_in_r2scan": {"lattice_angstrom": [[-8.005, 5.66, 0.0], [-4.002, -11.32, 0.0], [1.919, -2.268, 40.069]], "species": ["Ga", "Ga", "Ga", "Ga", "Ga", "Ga", "Ga", "Ga", "Ga", "Ga", "Ga", "Ga", "Ga", "Ga", "Ga", "Ga", "Ga", "Ga", "Ga", "Ga", "Ga", "Ga", "Ga", "Be", "Te", "Te", "Te", "Te", "Te", "Be", "Te", "Te", "Be", "Te", "Be", "Be", "Be", "Te", "Be", "Te", "Be", "Be", "Be", "Be", "Be", "Te", "Te", "Te", "Te", "Te", "Te", "Te", "Te", "Te", "Te", "Be", "Be", "Be", "Be", "Be", "Te", "Te", "Te", "Te", "Te", "Be", "Be", "Be", "Be", "Be", "Te", "Te", "Te", "Te", "Te", "Be", "Be", "Be", "Be", "Be", "Te", "Te", "Te", "Te", "Te", "Be", "Be", "Be", "Be", "Be", "Te", "Te", "Te", "Te", "Te", "Be", "Be", "Be", "Be", "Be", "Te", "Te", "Te", "Te", "Te", "Be", "Be", "Be", "Be", "Be", "Te", "Te", "Te", "Te", "Te", "Be", "Be", "Be", "Be", "Be", "Te", "Te", "Te", "Te", "Te", "Be", "Be", "Be", "Be", "Be", "Be", "Be", "Te", "Be", "Te", "Te", "Be", "Te", "Be", "Te", "Te", "Te", "Be", "Te", "Te", "Ga", "Te", "Ga", "Ga", "Ga", "Ga", "Ga", "Ga", "Ga", "Ga", "Ga", "Ga", "Ga", "Ga", "Ga", "Ga", "Ga", "Ga", "Ga", "Ga", "Ga", "Ga", "Ga", "Ga", "Ga", "Ga", "Ga", "Ga", "Ga", "Ga", "Ga", "Ga", "Ga", "Ga", "Ga", "Ga", "Ga", "Ga", "Ga", "Ga", "Ga", "Ga", "Ga", "Ga", "Ga", "Ga", "Ga", "Ga", "Ga", "Ga", "Ga", "Ga", "Ga", "Ga", "Ga", "Ga", "Ga", "Ga", "Ga", "Ga"], "cartesian_positions_angstrom": [[-4.61, -0.325, -16.481], [-2.377, -3.978, -16.553], [-6.743, -5.854, -16.473], [-6.382, 3.579, -16.18], [-8.745, -2.285, -16.286], [-4.398, -9.54, -16.118], [-4.303, -5.574, -15.869], [-6.151, -2.212, -15.895], [-2.11, -0.184, -15.555], [-7.854, -8.05, -15.656], [-7.389, 0.145, -15.829], [-8.783, 3.4, -15.31], [-10.53, -1.07, -14.638], [-10.238, -3.855, -14.667], [-8.377, -5.562, -14.477], [-6.027, -4.226, -14.442], [-6.117, -9.266, -14.161], [-4.259, 0.655, -14.136], [-6.554, 1.893, -14.048], [-9.279, 1.067, -14.148], [-10.115, -2.928, -12.308], [-1.789, -2.947, -12.308], [-5.998, -3.095, -12.247], [-5.984, -8.379, -12.066], [-3.973, -1.334, -12.147], [-7.906, 4.545, -12.104], [-8.058, -7.022, -12.079], [-7.958, -1.308, -12.101], [-4.115, -6.842, -12.028], [-6.108, 2.952, -11.988], [-2.017, 1.471, -10.061], [-6.01, 1.422, -10.058], [-3.99, 0.021, -10.051], [-10.019, -4.272, -9.954], [-8.035, -5.688, -10.014], [-0.045, 0.025, -9.987], [-7.969, -0.056, -10.006], [-1.965, -4.283, -9.942], [-3.974, -5.667, -9.944], [-6.007, -4.317, -9.882], [-6.017, -8.5, -8.021], [-6.014, 2.812, -8.024], [-9.997, -2.815, -7.988], [-1.992, -2.808, -7.99], [-5.998, -2.802, -7.974], [-3.997, -1.396, -8.033], [-8.008, 4.251, -8.004], [-8.022, -7.093, -8.006], [-7.997, -1.417, -7.987], [-4.001, -7.096, -7.978], [-6.004, -4.245, -6.004], [-6.004, 1.415, -6.004], [-2.001, -4.245, -6.004], [-6.004, -9.905, -6.004], [-10.006, -4.245, -6.004], [-4.002, 0.0, -6.004], [-8.005, -5.66, -6.004], [0.0, 0.0, -6.004], [-4.002, -5.66, -6.004], [-8.005, 0.0, -6.004], [-4.002, -1.415, -4.002], [-8.005, -7.075, -4.002], [-8.005, 4.245, -4.002], [-4.002, -7.075, -4.002], [-8.005, -1.415, -4.002], [-6.004, -8.49, -4.002], [-6.004, -2.83, -4.002], [-10.006, -2.83, -4.002], [-2.001, -2.83, -4.002], [-6.004, 2.83, -4.002], [-6.004, -9.905, -2.001], [-6.004, -4.245, -2.001], [-10.006, -4.245, -2.001], [-2.001, -4.245, -2.001], [-6.004, 1.415, -2.001], [-4.002, -5.66, -2.001], [-4.002, 0.0, -2.001], [-8.005, 0.0, -2.001], [-4.002, -11.32, -2.001], [-8.005, -5.66, -2.001], [-4.002, -7.075, 0.0], [-4.002, -1.415, 0.0], [-8.005, -1.415, 0.0], [-8.005, 4.245, 0.0], [-8.005, -7.075, 0.0], [-2.001, -2.83, 0.0], [-6.004, -8.49, 0.0], [-6.004, 2.83, 0.0], [-10.006, -2.83, 0.0], [-6.004, -2.83, 0.0], [-2.001, -4.245, 2.001], [-6.004, -9.905, 2.001], [-6.004, 1.415, 2.001], [-10.006, -4.245, 2.001], [-6.004, -4.245, 2.001], [-4.002, -11.32, 2.001], [-4.002, -5.66, 2.001], [-8.005, -5.66, 2.001], [-8.005, 0.0, 2.001], [-4.002, 0.0, 2.001], [-8.005, 4.245, 4.002], [-4.002, -7.075, 4.002], [-8.005, -7.075, 4.002], [-8.005, -1.415, 4.002], [-4.002, -1.415, 4.002], [-10.006, -2.83, 4.002], [-2.001, -2.83, 4.002], [-6.004, -2.83, 4.002], [-6.004, 2.83, 4.002], [-6.004, -8.49, 4.002], [-10.006, -4.245, 6.004], [-2.001, -4.245, 6.004], [-6.004, -4.245, 6.004], [-6.004, 1.415, 6.004], [-6.004, -9.905, 6.004], [-8.005, 0.0, 6.004], [-4.002, -11.32, 6.004], [-4.002, 0.0, 6.004], [-8.005, -5.66, 6.004], [-4.002, -5.66, 6.004], [-8.015, -1.417, 7.99], [-4.013, -7.076, 7.992], [-8.007, 4.238, 8.0], [-3.999, -1.406, 8.019], [-8.008, -7.089, 7.996], [-10.017, -2.806, 7.963], [-2.005, -2.815, 7.993], [-6.01, 2.831, 8.008], [-6.005, -2.8, 7.976], [-6.002, -8.508, 8.018], [-8.028, -0.034, 9.997], [-4.01, -5.668, 9.988], [-2.009, -4.254, 9.97], [-8.016, 5.632, 10.002], [-6.012, 1.351, 9.98], [-10.028, -4.255, 9.912], [-8.031, -5.637, 9.961], [-6.016, -4.255, 9.929], [-3.975, -0.034, 10.06], [-1.988, 1.418, 10.031], [-8.033, -1.152, 12.148], [-4.133, -6.802, 12.102], [-5.94, -8.414, 11.986], [-7.961, -7.07, 11.938], [-7.966, 4.515, 12.153], [-10.116, -2.791, 12.158], [-3.996, -1.155, 12.231], [-1.97, -2.868, 12.305], [-6.096, 2.631, 12.371], [-6.012, -2.886, 12.242], [-9.67, 1.646, 14.472], [-6.004, -9.248, 14.103], [-9.956, -4.211, 14.124], [-6.131, 1.753, 14.739], [-6.25, -3.931, 14.445], [-8.132, -5.826, 14.315], [-12.068, -4.607, 15.409], [-9.73, -0.569, 15.516], [-2.642, -2.012, 15.872], [-4.473, -7.454, 15.679], [-3.94, 2.944, 15.674], [-6.213, 4.562, 15.737], [-7.638, -2.31, 15.828], [-5.965, -0.228, 16.38], [-6.517, -5.911, 16.245], [-4.199, -4.305, 16.026], [-2.56, 0.509, 16.125], [-8.091, 2.778, 16.241], [-10.145, -2.983, 16.467], [-8.236, -4.293, 17.642], [-6.759, 1.68, 18.1], [-6.382, -7.978, 17.85], [-10.827, -0.031, 17.813], [-4.539, -1.954, 17.672], [-8.401, 5.437, 17.646], [-5.663, -4.24, 18.296], [-4.1, 1.355, 18.138], [-3.904, -8.174, 18.31], [-8.185, -0.516, 17.947], [-1.874, -2.305, 18.401], [-9.867, -6.164, 18.278], [-5.893, -6.204, 19.786], [-3.674, -0.472, 19.838], [-11.577, -4.432, 19.821], [-7.699, -2.446, 19.474], [-9.585, 1.274, 19.757], [-5.67, 3.258, 19.877], [-3.263, -6.49, 20.264], [-1.094, -0.856, 20.399], [-9.071, -4.522, 20.27], [-5.168, -2.569, 20.307], [-7.078, 1.142, 20.651], [-7.215, -8.457, 20.356], [-7.599, -5.894, 21.696], [-5.501, -0.327, 21.949], [-5.478, -9.746, 21.582], [-9.574, -2.043, 21.587], [-3.554, -4.046, 21.548], [-7.416, 3.683, 21.886], [-5.033, -6.084, 22.247], [-2.927, -0.422, 22.434], [-10.904, -4.173, 22.49], [-7.067, -2.534, 22.114], [-8.958, 1.564, 22.358], [-8.835, -7.885, 22.624]]}}, {"contact_face": "(001)", "contact_strains_percent": [5.4, 1.4], "area_angstrom2": 90.6, "formula": "Be46Ga70Te53", "electron_barrier_eV": 1.31, "hole_barrier_eV": 1.1, "interface_energy_J_per_m2": 0.54, "rough_electron_barriers_at_the_semiconductors_upper_and_lower_faces_from_the_field_in_its_middle_eV": [1.21, 1.41], "k_mesh": [4, 2, 1], "largest_force_eV_per_angstrom": 0.059, "relaxation_settled": true, "thickest_mixed_layer_angstrom": 1.6, "contact_atoms": 70, "contact_atoms_over_3.6_angstrom_from_the_semiconductors": 53, "structure_from_the_learned_potential": {"lattice_angstrom": [[-8.005, 0.0, 0.0], [-4.002, -11.32, 0.0], [-1.376, 4.285, 41.21]], "species": ["Ga", "Ga", "Ga", "Ga", "Ga", "Ga", "Ga", "Ga", "Ga", "Ga", "Ga", "Ga", "Ga", "Ga", "Ga", "Ga", "Ga", "Ga", "Te", "Ga", "Ga", "Te", "Te", "Be", "Be", "Te", "Te", "Te", "Te", "Be", "Be", "Te", "Te", "Be", "Be", "Be", "Be", "Be", "Be", "Te", "Te", "Te", "Te", "Te", "Te", "Te", "Te", "Be", "Be", "Be", "Be", "Te", "Te", "Te", "Te", "Be", "Be", "Be", "Be", "Te", "Te", "Te", "Te", "Be", "Be", "Be", "Be", "Te", "Te", "Te", "Te", "Be", "Be", "Be", "Be", "Te", "Te", "Te", "Te", "Be", "Be", "Be", "Be", "Te", "Te", "Te", "Te", "Be", "Be", "Be", "Be", "Te", "Te", "Te", "Te", "Be", "Be", "Be", "Be", "Te", "Te", "Te", "Te", "Be", "Be", "Be", "Be", "Be", "Te", "Be", "Be", "Te", "Te", "Te", "Be", "Te", "Te", "Te", "Ga", "Te", "Ga", "Ga", "Ga", "Ga", "Ga", "Ga", "Ga", "Ga", "Ga", "Ga", "Ga", "Ga", "Ga", "Ga", "Ga", "Ga", "Ga", "Ga", "Ga", "Ga", "Ga", "Ga", "Ga", "Ga", "Ga", "Ga", "Ga", "Ga", "Ga", "Ga", "Ga", "Ga", "Ga", "Ga", "Ga", "Ga", "Ga", "Ga", "Ga", "Ga", "Ga", "Ga", "Ga", "Ga", "Ga", "Ga", "Ga", "Ga", "Ga"], "cartesian_positions_angstrom": [[-5.171, -3.826, -17.035], [-8.245, -10.58, -17.456], [-2.305, -6.292, -16.603], [-5.848, -8.191, -16.391], [-3.349, -9.0, -16.488], [-7.928, -2.178, -16.595], [-1.849, -0.353, -16.258], [-8.591, -4.494, -15.647], [-4.574, -5.956, -15.354], [-3.44, -2.281, -15.694], [-8.583, -8.327, -15.989], [-5.806, -1.21, -15.444], [-7.173, -6.458, -14.799], [-6.204, -3.913, -14.642], [-9.988, -9.792, -14.412], [-7.828, -11.168, -14.428], [-7.938, -0.099, -14.491], [-5.792, -9.656, -14.185], [-2.49, -3.999, -13.876], [-6.015, -2.974, -12.33], [-10.04, -8.62, -12.281], [-4.083, -6.984, -12.15], [-7.864, -7.06, -12.126], [-5.919, -8.543, -12.07], [-2.057, -2.72, -11.912], [-8.095, -1.336, -12.0], [-3.977, -1.26, -11.948], [-6.0, -9.896, -10.024], [-1.99, -4.259, -10.018], [-7.996, -5.671, -10.05], [-3.961, -5.723, -10.054], [-5.975, -4.31, -9.99], [-10.02, -9.917, -9.926], [-8.017, 0.016, -9.962], [-4.012, 0.045, -9.918], [-1.994, -2.858, -7.996], [-5.998, -8.488, -8.002], [-5.998, -2.824, -7.996], [-10.013, -8.455, -7.966], [-8.0, -7.071, -8.032], [-8.004, -1.433, -8.007], [-3.992, -1.431, -7.994], [-4.003, -7.07, -8.014], [-10.006, -9.905, -6.004], [-6.004, -9.905, -6.004], [-6.004, -4.245, -6.004], [-2.001, -4.245, -6.004], [-8.005, -5.66, -6.004], [-4.002, -5.66, -6.004], [-4.002, 0.0, -6.004], [-8.005, 0.0, -6.004], [-8.005, -7.075, -4.002], [-4.002, -7.075, -4.002], [-4.002, -1.415, -4.002], [-8.005, -1.415, -4.002], [-6.004, -2.83, -4.002], [-2.001, -2.83, -4.002], [-6.004, -8.49, -4.002], [-10.006, -8.49, -4.002], [-6.004, -4.245, -2.001], [-2.001, -4.245, -2.001], [-6.004, -9.905, -2.001], [-10.006, -9.905, -2.001], [-4.002, 0.0, -2.001], [-8.005, 0.0, -2.001], [-4.002, -5.66, -2.001], [-8.005, -5.66, -2.001], [-4.002, -1.415, 0.0], [-8.005, -1.415, 0.0], [-4.002, -7.075, 0.0], [-8.005, -7.075, 0.0], [-6.004, -8.49, 0.0], [-10.006, -8.49, 0.0], [-2.001, -2.83, 0.0], [-6.004, -2.83, 0.0], [-6.004, -9.905, 2.001], [-10.006, -9.905, 2.001], [-2.001, -4.245, 2.001], [-6.004, -4.245, 2.001], [-4.002, -5.66, 2.001], [-8.005, -5.66, 2.001], [0.0, 0.0, 2.001], [-4.002, 0.0, 2.001], [-4.002, -7.075, 4.002], [-8.005, -7.075, 4.002], [-8.005, -1.415, 4.002], [-4.002, -1.415, 4.002], [-2.001, -2.83, 4.002], [-6.004, -2.83, 4.002], [-10.006, -8.49, 4.002], [-6.004, -8.49, 4.002], [-2.001, -4.245, 6.004], [-6.004, -4.245, 6.004], [-10.006, -9.905, 6.004], [-6.004, -9.905, 6.004], [0.0, 0.0, 6.004], [-4.002, 0.0, 6.004], [-8.005, -5.66, 6.004], [-4.002, -5.66, 6.004], [-8.004, -7.081, 8.004], [-4.006, -7.099, 8.009], [-8.008, -1.418, 8.001], [-4.008, -1.415, 8.03], [-2.016, -2.814, 7.978], [-6.001, -2.819, 7.987], [-9.999, -8.485, 7.991], [-6.014, -8.485, 7.984], [-8.012, -5.678, 9.987], [-2.022, -4.285, 9.939], [-4.023, -5.704, 9.997], [-7.996, 0.041, 9.941], [-5.997, -4.27, 9.973], [-9.984, -9.924, 10.001], [-6.023, -9.931, 9.985], [-4.0, -0.073, 10.077], [-7.959, -1.284, 11.968], [-8.049, -6.791, 12.138], [-4.05, -6.832, 12.162], [-6.084, -8.524, 12.282], [-3.962, -1.182, 12.276], [-1.998, -2.981, 12.3], [-10.026, -8.529, 12.324], [-5.919, -2.983, 12.376], [-1.759, -4.129, 14.454], [-6.1, -9.647, 14.475], [-10.227, -9.366, 14.626], [-0.059, 0.027, 14.38], [-6.207, -4.142, 14.544], [-4.006, -5.187, 15.185], [-7.831, -2.354, 15.677], [-8.058, -5.68, 15.447], [-8.148, -9.926, 16.139], [-10.199, -7.047, 16.028], [-6.614, -7.613, 16.12], [-2.107, -0.4, 16.061], [-4.227, -8.74, 16.24], [-3.102, -2.711, 16.119], [-6.357, -0.121, 16.32], [-5.504, -3.669, 17.087], [-4.466, -6.311, 17.621], [-8.43, -8.198, 18.179], [-4.461, -10.774, 17.89], [-4.524, -1.211, 17.789], [-8.741, -3.896, 17.551], [-7.075, -5.846, 18.092], [-10.981, -8.534, 18.63], [-6.934, -10.453, 18.622], [-7.106, -1.891, 18.448], [-3.093, -4.038, 18.446], [-3.167, -6.274, 20.047], [-7.166, -8.589, 20.681], [-11.103, -10.924, 20.071], [-3.008, -1.691, 19.969], [-7.079, -4.108, 20.091], [-8.604, -6.367, 20.289], [-4.576, -8.624, 20.864], [-8.646, -10.881, 20.666], [-8.589, -1.958, 20.764], [-4.589, -3.955, 20.543], [-4.546, -6.032, 22.35], [-8.698, -9.277, 22.879], [-4.448, -11.018, 22.298], [-4.589, -1.761, 22.11], [-8.44, -4.136, 22.41], [-7.087, -6.487, 22.53], [-11.23, -8.283, 23.077], [-6.859, -11.195, 23.057], [-6.926, -1.9, 23.03], [-2.962, -3.806, 22.691]]}, "structure_relaxed_in_r2scan": {"lattice_angstrom": [[-8.005, 0.0, 0.0], [-4.002, -11.32, 0.0], [-1.758, 4.24, 41.355]], "species": ["Ga", "Ga", "Ga", "Ga", "Ga", "Ga", "Ga", "Ga", "Ga", "Ga", "Ga", "Ga", "Ga", "Ga", "Ga", "Ga", "Ga", "Ga", "Te", "Ga", "Ga", "Te", "Te", "Be", "Be", "Te", "Te", "Te", "Te", "Be", "Be", "Te", "Te", "Be", "Be", "Be", "Be", "Be", "Be", "Te", "Te", "Te", "Te", "Te", "Te", "Te", "Te", "Be", "Be", "Be", "Be", "Te", "Te", "Te", "Te", "Be", "Be", "Be", "Be", "Te", "Te", "Te", "Te", "Be", "Be", "Be", "Be", "Te", "Te", "Te", "Te", "Be", "Be", "Be", "Be", "Te", "Te", "Te", "Te", "Be", "Be", "Be", "Be", "Te", "Te", "Te", "Te", "Be", "Be", "Be", "Be", "Te", "Te", "Te", "Te", "Be", "Be", "Be", "Be", "Te", "Te", "Te", "Te", "Be", "Be", "Be", "Be", "Be", "Te", "Be", "Be", "Te", "Te", "Te", "Be", "Te", "Te", "Te", "Ga", "Te", "Ga", "Ga", "Ga", "Ga", "Ga", "Ga", "Ga", "Ga", "Ga", "Ga", "Ga", "Ga", "Ga", "Ga", "Ga", "Ga", "Ga", "Ga", "Ga", "Ga", "Ga", "Ga", "Ga", "Ga", "Ga", "Ga", "Ga", "Ga", "Ga", "Ga", "Ga", "Ga", "Ga", "Ga", "Ga", "Ga", "Ga", "Ga", "Ga", "Ga", "Ga", "Ga", "Ga", "Ga", "Ga", "Ga", "Ga", "Ga", "Ga"], "cartesian_positions_angstrom": [[-4.906, -3.566, -17.172], [-8.171, -10.836, -17.843], [-1.941, -6.196, -16.537], [-5.57, -8.188, -16.442], [-3.046, -8.714, -16.537], [-8.494, -1.732, -16.972], [-2.091, 0.106, -15.991], [-8.356, -4.078, -15.705], [-4.461, -5.861, -15.708], [-3.255, -2.234, -15.782], [-8.25, -8.773, -16.063], [-6.004, -1.474, -15.447], [-7.348, -6.486, -15.051], [-6.03, -4.108, -14.638], [-10.072, -9.798, -14.427], [-8.072, -11.314, -14.344], [-8.003, -0.092, -14.498], [-5.939, -9.587, -14.041], [-2.367, -4.014, -13.959], [-6.001, -3.074, -12.357], [-10.086, -8.541, -12.315], [-4.134, -6.925, -12.114], [-7.932, -6.966, -12.164], [-5.996, -8.454, -12.025], [-2.029, -2.752, -11.946], [-8.074, -1.359, -12.027], [-3.976, -1.312, -11.932], [-6.014, -9.882, -10.021], [-2.018, -4.25, -10.008], [-8.029, -5.667, -10.052], [-3.996, -5.718, -10.024], [-6.006, -4.303, -9.95], [-10.027, -9.904, -9.965], [-8.024, 0.02, -9.992], [-4.017, 0.051, -9.934], [-2.004, -2.845, -8.009], [-6.008, -8.488, -8.011], [-6.012, -2.816, -7.998], [-10.017, -8.471, -7.989], [-8.014, -7.073, -8.025], [-8.017, -1.415, -8.008], [-4.004, -1.419, -7.99], [-4.008, -7.076, -7.992], [-10.006, -9.905, -6.004], [-6.004, -9.905, -6.004], [-6.004, -4.245, -6.004], [-2.001, -4.245, -6.004], [-8.005, -5.66, -6.004], [-4.002, -5.66, -6.004], [-4.002, 0.0, -6.004], [-8.005, 0.0, -6.004], [-8.005, -7.075, -4.002], [-4.002, -7.075, -4.002], [-4.002, -1.415, -4.002], [-8.005, -1.415, -4.002], [-6.004, -2.83, -4.002], [-2.001, -2.83, -4.002], [-6.004, -8.49, -4.002], [-10.006, -8.49, -4.002], [-6.004, -4.245, -2.001], [-2.001, -4.245, -2.001], [-6.004, -9.905, -2.001], [-10.006, -9.905, -2.001], [-4.002, 0.0, -2.001], [-8.005, 0.0, -2.001], [-4.002, -5.66, -2.001], [-8.005, -5.66, -2.001], [-4.002, -1.415, 0.0], [-8.005, -1.415, 0.0], [-4.002, -7.075, 0.0], [-8.005, -7.075, 0.0], [-6.004, -8.49, 0.0], [-10.006, -8.49, 0.0], [-2.001, -2.83, 0.0], [-6.004, -2.83, 0.0], [-6.004, -9.905, 2.001], [-10.006, -9.905, 2.001], [-2.001, -4.245, 2.001], [-6.004, -4.245, 2.001], [-4.002, -5.66, 2.001], [-8.005, -5.66, 2.001], [0.0, 0.0, 2.001], [-4.002, 0.0, 2.001], [-4.002, -7.075, 4.002], [-8.005, -7.075, 4.002], [-8.005, -1.415, 4.002], [-4.002, -1.415, 4.002], [-2.001, -2.83, 4.002], [-6.004, -2.83, 4.002], [-10.006, -8.49, 4.002], [-6.004, -8.49, 4.002], [-2.001, -4.245, 6.004], [-6.004, -4.245, 6.004], [-10.006, -9.905, 6.004], [-6.004, -9.905, 6.004], [0.0, 0.0, 6.004], [-4.002, 0.0, 6.004], [-8.005, -5.66, 6.004], [-4.002, -5.66, 6.004], [-8.004, -7.07, 8.002], [-4.004, -7.086, 7.998], [-8.009, -1.42, 7.99], [-4.008, -1.414, 8.015], [-2.014, -2.822, 7.996], [-6.002, -2.824, 7.999], [-10.001, -8.476, 7.989], [-6.007, -8.476, 7.985], [-8.019, -5.669, 10.003], [-2.03, -4.271, 9.962], [-4.025, -5.701, 9.999], [-7.993, 0.027, 9.946], [-5.999, -4.262, 9.973], [-9.991, -9.916, 9.97], [-6.01, -9.918, 9.96], [-3.993, -0.043, 10.041], [-7.955, -1.33, 11.963], [-8.062, -6.786, 12.148], [-4.056, -6.809, 12.165], [-6.079, -8.518, 12.276], [-3.957, -1.1, 12.232], [-2.052, -2.968, 12.355], [-10.051, -8.531, 12.298], [-5.844, -2.964, 12.393], [-1.701, -3.946, 14.609], [-6.081, -9.703, 14.433], [-10.294, -9.473, 14.551], [-0.118, -0.054, 14.348], [-5.987, -4.174, 14.554], [-3.836, -5.243, 15.339], [-7.76, -2.512, 15.713], [-7.942, -5.57, 15.428], [-8.171, -10.011, 15.988], [-9.963, -7.226, 15.968], [-6.66, -7.659, 16.019], [-2.144, -0.5, 16.073], [-4.219, -8.782, 16.202], [-3.258, -2.771, 16.28], [-6.47, -0.158, 16.294], [-5.562, -3.764, 17.233], [-4.36, -6.433, 17.619], [-8.435, -8.343, 17.985], [-4.524, -10.805, 17.878], [-4.651, -1.128, 17.808], [-8.469, -4.153, 17.755], [-6.865, -6.249, 18.356], [-10.936, -8.531, 18.637], [-6.974, -10.562, 18.641], [-7.061, -1.928, 18.666], [-2.874, -4.063, 18.59], [-3.078, -6.217, 20.032], [-7.102, -8.4, 20.277], [-11.041, -10.822, 20.014], [-2.966, -1.693, 19.968], [-7.199, -4.343, 20.193], [-8.74, -6.489, 21.082], [-4.616, -8.407, 20.821], [-8.575, -10.703, 20.827], [-8.553, -1.967, 20.911], [-4.683, -3.878, 20.503], [-4.486, -5.999, 22.286], [-8.389, -8.893, 22.754], [-4.425, -10.846, 22.193], [-4.548, -1.68, 22.111], [-8.569, -4.123, 22.591], [-6.89, -6.34, 23.04], [-11.85, -8.404, 23.332], [-6.78, -11.238, 23.074], [-6.915, -1.732, 23.004], [-3.118, -3.775, 22.811]]}}, {"contact_face": "(110)", "contact_strains_percent": [1.2, -6.4], "area_angstrom2": 113.3, "formula": "Be65Ga93Te72", "electron_barrier_eV": 1.47, "hole_barrier_eV": 0.94, "interface_energy_J_per_m2": 0.59, "rough_electron_barriers_at_the_semiconductors_upper_and_lower_faces_from_the_field_in_its_middle_eV": [1.35, 1.59], "k_mesh": [4, 2, 1], "largest_force_eV_per_angstrom": 0.037, "relaxation_settled": true, "thickest_mixed_layer_angstrom": 1.6, "contact_atoms": 93, "contact_atoms_over_3.6_angstrom_from_the_semiconductors": 75, "structure_from_the_learned_potential": {"lattice_angstrom": [[-8.005, 5.66, 0.0], [-4.002, -11.32, 0.0], [3.082, -5.711, 44.579]], "species": ["Ga", "Ga", "Ga", "Ga", "Ga", "Ga", "Ga", "Ga", "Ga", "Ga", "Ga", "Ga", "Ga", "Ga", "Ga", "Ga", "Ga", "Ga", "Ga", "Ga", "Te", "Te", "Ga", "Te", "Be", "Te", "Te", "Te", "Be", "Be", "Be", "Te", "Be", "Be", "Be", "Te", "Be", "Te", "Te", "Te", "Te", "Be", "Te", "Te", "Te", "Te", "Be", "Te", "Be", "Be", "Be", "Be", "Be", "Be", "Be", "Be", "Be", "Te", "Te", "Te", "Te", "Te", "Te", "Te", "Te", "Te", "Te", "Be", "Be", "Be", "Be", "Be", "Te", "Te", "Te", "Te", "Te", "Be", "Be", "Be", "Be", "Be", "Te", "Te", "Te", "Te", "Te", "Be", "Be", "Be", "Be", "Be", "Te", "Te", "Te", "Te", "Te", "Be", "Be", "Be", "Be", "Be", "Te", "Te", "Te", "Te", "Te", "Be", "Be", "Be", "Be", "Be", "Te", "Te", "Te", "Te", "Te", "Be", "Be", "Be", "Be", "Be", "Te", "Te", "Te", "Te", "Te", "Be", "Be", "Be", "Be", "Be", "Te", "Te", "Te", "Te", "Te", "Be", "Be", "Be", "Be", "Be", "Be", "Be", "Be", "Te", "Be", "Te", "Te", "Be", "Te", "Te", "Te", "Te", "Be", "Te", "Te", "Ga", "Te", "Ga", "Ga", "Ga", "Ga", "Ga", "Ga", "Ga", "Ga", "Ga", "Ga", "Ga", "Ga", "Ga", "Ga", "Ga", "Ga", "Ga", "Ga", "Ga", "Ga", "Ga", "Ga", "Ga", "Ga", "Ga", "Ga", "Ga", "Ga", "Ga", "Ga", "Ga", "Ga", "Ga", "Ga", "Ga", "Ga", "Ga", "Ga", "Ga", "Ga", "Ga", "Ga", "Ga", "Ga", "Ga", "Ga", "Ga", "Ga", "Ga", "Ga", "Ga", "Ga", "Ga", "Ga", "Ga", "Ga", "Ga", "Ga", "Ga", "Ga", "Ga", "Ga", "Ga", "Ga", "Ga", "Ga", "Ga", "Ga", "Ga", "Ga", "Ga"], "cartesian_positions_angstrom": [[-2.328, -1.503, -18.774], [-7.245, 2.43, -18.863], [-6.209, -3.007, -19.251], [-3.585, -8.352, -19.13], [-10.063, -4.685, -18.259], [-3.866, 2.807, -18.15], [-6.235, -0.968, -17.723], [-3.95, -5.32, -17.955], [-4.146, 0.366, -18.388], [-6.642, -5.419, -18.167], [-9.004, 0.767, -17.901], [-6.086, 4.178, -17.518], [-2.575, -3.224, -16.673], [-1.099, 0.672, -17.615], [-9.72, -3.071, -16.385], [-5.359, -3.325, -16.668], [-7.836, -6.621, -16.277], [-8.208, -1.162, -16.355], [-6.086, -8.693, -16.254], [-4.063, -1.074, -16.148], [-3.916, -7.123, -15.903], [-8.197, 4.333, -15.87], [-7.944, -0.001, -14.254], [-5.883, 1.62, -14.196], [-7.979, -5.746, -14.112], [-9.949, -4.313, -13.976], [-2.15, -4.153, -14.007], [-6.008, -4.287, -14.092], [-7.977, 5.679, -13.909], [-4.02, -5.693, -13.891], [-4.036, 0.052, -14.074], [-1.997, 1.383, -13.871], [-9.983, -2.85, -12.002], [-5.984, 2.785, -12.058], [-5.982, -2.836, -12.061], [-7.992, -7.08, -12.04], [-2.037, -2.769, -11.988], [-7.989, -1.443, -11.971], [-4.04, -1.376, -12.058], [-7.989, 4.224, -11.97], [-3.988, -7.112, -11.948], [-6.011, -8.475, -11.927], [-9.993, -4.253, -9.998], [-5.995, -4.245, -10.041], [-5.994, 1.413, -10.02], [-2.002, -4.237, -10.016], [-7.993, -5.67, -10.022], [-1.997, 1.39, -9.971], [-7.996, 0.019, -9.998], [-7.992, 5.643, -9.98], [-4.015, -0.01, -10.006], [-3.994, -5.66, -9.981], [-6.0, 2.825, -8.008], [-6.004, -2.835, -8.013], [-10.0, -2.827, -7.996], [-2.001, -2.83, -8.0], [-6.003, -8.489, -7.99], [-8.001, -7.079, -8.01], [-8.0, -1.41, -8.011], [-4.005, -1.424, -8.007], [-8.001, 4.24, -7.99], [-3.998, -7.074, -7.997], [-6.004, -4.245, -6.004], [-6.004, 1.415, -6.004], [-2.001, -4.245, -6.004], [-6.004, -9.905, -6.004], [-10.006, -4.245, -6.004], [-4.002, 0.0, -6.004], [-8.005, -5.66, -6.004], [0.0, 0.0, -6.004], [-4.002, -5.66, -6.004], [-8.005, 0.0, -6.004], [-4.002, -1.415, -4.002], [-8.005, -7.075, -4.002], [-8.005, 4.245, -4.002], [-4.002, -7.075, -4.002], [-8.005, -1.415, -4.002], [-6.004, -8.49, -4.002], [-6.004, -2.83, -4.002], [-10.006, -2.83, -4.002], [-2.001, -2.83, -4.002], [-6.004, 2.83, -4.002], [-6.004, -9.905, -2.001], [-6.004, -4.245, -2.001], [-10.006, -4.245, -2.001], [-2.001, -4.245, -2.001], [-6.004, 1.415, -2.001], [-4.002, -5.66, -2.001], [-4.002, 0.0, -2.001], [-8.005, 0.0, -2.001], [-4.002, -11.32, -2.001], [-8.005, -5.66, -2.001], [-4.002, -7.075, 0.0], [-4.002, -1.415, 0.0], [-8.005, -1.415, 0.0], [-8.005, 4.245, 0.0], [-8.005, -7.075, 0.0], [-2.001, -2.83, 0.0], [-6.004, -8.49, 0.0], [-6.004, 2.83, 0.0], [-10.006, -2.83, 0.0], [-6.004, -2.83, 0.0], [-2.001, -4.245, 2.001], [-6.004, -9.905, 2.001], [-6.004, 1.415, 2.001], [-10.006, -4.245, 2.001], [-6.004, -4.245, 2.001], [-4.002, -11.32, 2.001], [-4.002, -5.66, 2.001], [-8.005, -5.66, 2.001], [-8.005, 0.0, 2.001], [-4.002, 0.0, 2.001], [-8.005, 4.245, 4.002], [-4.002, -7.075, 4.002], [-8.005, -7.075, 4.002], [-8.005, -1.415, 4.002], [-4.002, -1.415, 4.002], [-10.006, -2.83, 4.002], [-2.001, -2.83, 4.002], [-6.004, -2.83, 4.002], [-6.004, 2.83, 4.002], [-6.004, -8.49, 4.002], [-10.006, -4.245, 6.004], [-2.001, -4.245, 6.004], [-6.004, -4.245, 6.004], [-6.004, 1.415, 6.004], [-6.004, -9.905, 6.004], [-8.005, 0.0, 6.004], [-4.002, -11.32, 6.004], [-4.002, 0.0, 6.004], [-8.005, -5.66, 6.004], [-4.002, -5.66, 6.004], [-8.006, -7.087, 8.011], [-8.022, 4.245, 8.002], [-3.991, -7.077, 8.025], [-3.991, -1.419, 8.005], [-8.007, -1.421, 8.019], [-6.021, 2.852, 7.974], [-9.996, -2.827, 7.989], [-2.004, -2.832, 7.997], [-5.999, -8.486, 7.997], [-6.0, -2.817, 7.985], [-8.028, 5.679, 9.961], [-3.977, 0.073, 9.931], [-7.988, -5.729, 10.047], [-9.98, -4.299, 9.951], [-4.013, -5.708, 10.058], [-6.034, 1.372, 9.928], [-2.02, -4.279, 10.004], [-8.027, -0.056, 10.045], [-6.002, -4.287, 9.959], [-1.991, 1.464, 10.02], [-4.089, -7.012, 12.15], [-4.028, -1.164, 12.011], [-5.968, -8.587, 12.144], [-7.993, 4.558, 12.091], [-7.874, -7.007, 12.146], [-6.034, 2.77, 12.211], [-8.021, -1.173, 12.218], [-1.958, -2.847, 12.289], [-9.99, -2.96, 12.291], [-6.02, -2.892, 12.238], [-5.924, -9.875, 14.169], [-5.933, 2.072, 14.569], [-4.164, 0.097, 14.558], [-9.932, -4.229, 14.388], [-9.84, 2.066, 14.608], [-5.11, -6.286, 14.848], [-5.735, -3.9, 14.413], [-9.216, -6.747, 14.998], [-2.032, -1.057, 15.521], [-4.381, -8.465, 15.898], [-8.773, -0.005, 15.646], [-3.657, -4.396, 16.102], [-7.175, -6.568, 16.564], [-7.756, -4.082, 15.823], [-7.798, 3.08, 16.023], [-4.814, -2.046, 16.048], [-6.282, 0.152, 16.386], [0.23, 0.18, 15.62], [-1.7, -7.981, 16.225], [-6.996, -9.245, 16.637], [-4.848, -5.861, 17.801], [-10.897, -4.032, 17.758], [-8.928, -7.547, 18.184], [-2.823, -0.244, 17.845], [-8.978, 1.848, 17.916], [-7.055, -2.166, 17.566], [-5.042, -8.351, 18.518], [-11.288, -6.61, 18.074], [-5.023, 1.17, 18.379], [-3.307, -2.797, 18.196], [-9.174, -0.698, 18.297], [-7.185, -4.687, 18.429], [-7.143, -8.532, 19.884], [-1.113, -0.878, 19.844], [-7.154, 1.036, 19.698], [-5.315, -2.825, 19.637], [-3.175, -6.618, 19.77], [-9.33, -4.988, 19.663], [-3.416, 0.235, 20.382], [-9.248, 2.347, 20.537], [-7.43, -1.524, 20.126], [-5.418, -5.374, 20.399], [-11.403, -3.547, 20.402], [-9.166, -7.174, 20.884], [-6.674, -6.758, 22.04], [-4.729, -10.604, 21.978], [-6.808, 2.628, 21.89], [-4.694, -1.034, 22.099], [-2.873, -4.798, 21.699], [-8.88, -3.066, 21.384], [-6.884, -9.277, 22.42], [-0.809, -1.732, 22.727], [-6.998, 0.056, 22.158], [-5.215, -3.537, 22.201], [-2.945, -7.369, 22.39], [-8.691, -5.29, 22.754], [-5.073, 1.368, 23.41], [-3.027, -2.621, 23.436], [-8.841, -0.356, 23.661], [-6.539, -3.703, 24.327], [-4.915, -7.224, 24.03], [-10.944, -5.585, 23.848], [-4.757, -0.693, 24.998], [-3.189, -5.269, 24.412], [-9.018, -2.935, 24.032], [-7.208, -6.262, 24.785], [-5.301, -9.855, 24.524], [-6.992, 3.3, 24.722]]}, "structure_relaxed_in_r2scan": {"lattice_angstrom": [[-8.005, 5.66, 0.0], [-4.002, -11.32, 0.0], [3.14, -5.787, 44.666]], "species": ["Ga", "Ga", "Ga", "Ga", "Ga", "Ga", "Ga", "Ga", "Ga", "Ga", "Ga", "Ga", "Ga", "Ga", "Ga", "Ga", "Ga", "Ga", "Ga", "Ga", "Te", "Te", "Ga", "Te", "Be", "Te", "Te", "Te", "Be", "Be", "Be", "Te", "Be", "Be", "Be", "Te", "Be", "Te", "Te", "Te", "Te", "Be", "Te", "Te", "Te", "Te", "Be", "Te", "Be", "Be", "Be", "Be", "Be", "Be", "Be", "Be", "Be", "Te", "Te", "Te", "Te", "Te", "Te", "Te", "Te", "Te", "Te", "Be", "Be", "Be", "Be", "Be", "Te", "Te", "Te", "Te", "Te", "Be", "Be", "Be", "Be", "Be", "Te", "Te", "Te", "Te", "Te", "Be", "Be", "Be", "Be", "Be", "Te", "Te", "Te", "Te", "Te", "Be", "Be", "Be", "Be", "Be", "Te", "Te", "Te", "Te", "Te", "Be", "Be", "Be", "Be", "Be", "Te", "Te", "Te", "Te", "Te", "Be", "Be", "Be", "Be", "Be", "Te", "Te", "Te", "Te", "Te", "Be", "Be", "Be", "Be", "Be", "Te", "Te", "Te", "Te", "Te", "Be", "Be", "Be", "Be", "Be", "Be", "Be", "Be", "Te", "Be", "Te", "Te", "Be", "Te", "Te", "Te", "Te", "Be", "Te", "Te", "Ga", "Te", "Ga", "Ga", "Ga", "Ga", "Ga", "Ga", "Ga", "Ga", "Ga", "Ga", "Ga", "Ga", "Ga", "Ga", "Ga", "Ga", "Ga", "Ga", "Ga", "Ga", "Ga", "Ga", "Ga", "Ga", "Ga", "Ga", "Ga", "Ga", "Ga", "Ga", "Ga", "Ga", "Ga", "Ga", "Ga", "Ga", "Ga", "Ga", "Ga", "Ga", "Ga", "Ga", "Ga", "Ga", "Ga", "Ga", "Ga", "Ga", "Ga", "Ga", "Ga", "Ga", "Ga", "Ga", "Ga", "Ga", "Ga", "Ga", "Ga", "Ga", "Ga", "Ga", "Ga", "Ga", "Ga", "Ga", "Ga", "Ga", "Ga", "Ga", "Ga"], "cartesian_positions_angstrom": [[-2.319, -1.429, -18.83], [-7.25, 2.438, -18.783], [-6.288, -3.051, -19.346], [-3.611, -8.349, -19.352], [-10.171, -4.62, -18.26], [-3.859, 2.757, -18.184], [-6.22, -1.124, -17.721], [-3.908, -5.276, -17.847], [-4.255, 0.32, -18.433], [-6.564, -5.458, -18.131], [-9.088, 0.836, -17.838], [-6.059, 4.246, -17.501], [-2.578, -3.131, -16.617], [-0.934, 0.648, -17.612], [-9.691, -3.048, -16.375], [-5.371, -3.359, -16.656], [-7.788, -6.683, -16.263], [-8.225, -1.09, -16.409], [-6.054, -8.753, -16.307], [-4.077, -1.068, -16.127], [-3.93, -7.142, -15.888], [-8.177, 4.343, -15.85], [-7.935, 0.003, -14.271], [-5.884, 1.644, -14.156], [-7.959, -5.744, -14.086], [-9.936, -4.311, -13.971], [-2.148, -4.156, -13.994], [-6.004, -4.268, -14.057], [-7.98, 5.689, -13.884], [-4.027, -5.686, -13.894], [-4.044, 0.074, -14.053], [-2.003, 1.392, -13.888], [-9.98, -2.849, -11.997], [-5.984, 2.808, -12.036], [-5.985, -2.832, -12.034], [-7.988, -7.076, -12.024], [-2.039, -2.773, -11.989], [-7.992, -1.436, -11.977], [-4.034, -1.38, -12.05], [-7.996, 4.23, -11.948], [-3.984, -7.107, -11.946], [-6.007, -8.468, -11.943], [-9.997, -4.256, -9.994], [-5.992, -4.247, -10.022], [-5.999, 1.421, -10.012], [-2.004, -4.236, -10.01], [-7.992, -5.661, -10.022], [-2.003, 1.401, -9.98], [-7.998, 0.019, -10.0], [-8.001, 5.652, -9.976], [-4.017, 0.0, -10.017], [-3.991, -5.661, -9.98], [-5.999, 2.828, -8.009], [-6.001, -2.831, -8.013], [-10.0, -2.829, -8.003], [-2.002, -2.829, -8.004], [-6.006, -8.49, -7.997], [-8.001, -7.073, -8.01], [-8.003, -1.412, -8.005], [-4.004, -1.416, -8.011], [-8.002, 4.239, -7.985], [-4.0, -7.079, -7.99], [-6.004, -4.245, -6.004], [-6.004, 1.415, -6.004], [-2.001, -4.245, -6.004], [-6.004, -9.905, -6.004], [-10.006, -4.245, -6.004], [-4.002, 0.0, -6.004], [-8.005, -5.66, -6.004], [0.0, 0.0, -6.004], [-4.002, -5.66, -6.004], [-8.005, 0.0, -6.004], [-4.002, -1.415, -4.002], [-8.005, -7.075, -4.002], [-8.005, 4.245, -4.002], [-4.002, -7.075, -4.002], [-8.005, -1.415, -4.002], [-6.004, -8.49, -4.002], [-6.004, -2.83, -4.002], [-10.006, -2.83, -4.002], [-2.001, -2.83, -4.002], [-6.004, 2.83, -4.002], [-6.004, -9.905, -2.001], [-6.004, -4.245, -2.001], [-10.006, -4.245, -2.001], [-2.001, -4.245, -2.001], [-6.004, 1.415, -2.001], [-4.002, -5.66, -2.001], [-4.002, 0.0, -2.001], [-8.005, 0.0, -2.001], [-4.002, -11.32, -2.001], [-8.005, -5.66, -2.001], [-4.002, -7.075, 0.0], [-4.002, -1.415, 0.0], [-8.005, -1.415, 0.0], [-8.005, 4.245, 0.0], [-8.005, -7.075, 0.0], [-2.001, -2.83, 0.0], [-6.004, -8.49, 0.0], [-6.004, 2.83, 0.0], [-10.006, -2.83, 0.0], [-6.004, -2.83, 0.0], [-2.001, -4.245, 2.001], [-6.004, -9.905, 2.001], [-6.004, 1.415, 2.001], [-10.006, -4.245, 2.001], [-6.004, -4.245, 2.001], [-4.002, -11.32, 2.001], [-4.002, -5.66, 2.001], [-8.005, -5.66, 2.001], [-8.005, 0.0, 2.001], [-4.002, 0.0, 2.001], [-8.005, 4.245, 4.002], [-4.002, -7.075, 4.002], [-8.005, -7.075, 4.002], [-8.005, -1.415, 4.002], [-4.002, -1.415, 4.002], [-10.006, -2.83, 4.002], [-2.001, -2.83, 4.002], [-6.004, -2.83, 4.002], [-6.004, 2.83, 4.002], [-6.004, -8.49, 4.002], [-10.006, -4.245, 6.004], [-2.001, -4.245, 6.004], [-6.004, -4.245, 6.004], [-6.004, 1.415, 6.004], [-6.004, -9.905, 6.004], [-8.005, 0.0, 6.004], [-4.002, -11.32, 6.004], [-4.002, 0.0, 6.004], [-8.005, -5.66, 6.004], [-4.002, -5.66, 6.004], [-8.0, -7.079, 8.001], [-8.014, 4.246, 7.989], [-3.992, -7.074, 8.012], [-3.995, -1.414, 8.0], [-8.002, -1.421, 8.004], [-6.012, 2.856, 7.979], [-9.994, -2.824, 7.99], [-2.002, -2.828, 7.998], [-5.995, -8.479, 7.996], [-5.997, -2.818, 7.991], [-8.012, 5.677, 9.954], [-3.971, 0.075, 9.931], [-7.979, -5.706, 10.025], [-9.974, -4.282, 9.951], [-4.005, -5.7, 10.045], [-6.027, 1.389, 9.931], [-2.006, -4.28, 9.987], [-8.011, -0.057, 10.028], [-5.992, -4.273, 9.962], [-1.981, 1.462, 9.996], [-4.077, -6.99, 12.13], [-4.001, -1.138, 12.016], [-5.942, -8.566, 12.099], [-7.972, 4.558, 12.076], [-7.86, -6.995, 12.105], [-6.016, 2.757, 12.245], [-8.001, -1.158, 12.195], [-1.939, -2.853, 12.285], [-9.976, -2.926, 12.283], [-5.988, -2.877, 12.263], [-5.793, -9.9, 14.082], [-5.887, 2.185, 14.638], [-4.136, 0.215, 14.569], [-9.959, -4.17, 14.391], [-9.792, 2.088, 14.615], [-5.069, -6.228, 14.889], [-5.72, -3.831, 14.476], [-9.068, -6.608, 14.841], [-2.004, -1.07, 15.43], [-4.394, -8.464, 15.884], [-8.759, -0.013, 15.612], [-3.596, -4.369, 16.164], [-7.21, -6.661, 16.6], [-7.776, -4.116, 15.803], [-7.788, 3.048, 16.086], [-4.675, -1.955, 16.024], [-6.283, 0.197, 16.372], [0.246, 0.17, 15.592], [-1.726, -7.954, 16.168], [-6.941, -9.275, 16.629], [-4.877, -5.867, 17.79], [-10.876, -3.961, 17.774], [-8.967, -7.475, 18.283], [-2.907, -0.264, 17.818], [-9.019, 1.74, 17.896], [-6.997, -2.191, 17.529], [-5.066, -8.329, 18.624], [-11.376, -6.55, 18.057], [-5.048, 1.208, 18.423], [-3.296, -2.801, 18.281], [-9.267, -0.814, 18.269], [-7.26, -4.745, 18.39], [-7.195, -8.475, 19.936], [-1.165, -0.849, 19.861], [-7.195, 1.044, 19.701], [-5.333, -2.863, 19.649], [-3.212, -6.54, 19.844], [-9.396, -4.985, 19.659], [-3.424, 0.29, 20.429], [-9.275, 2.387, 20.494], [-7.495, -1.539, 20.075], [-5.525, -5.372, 20.391], [-11.449, -3.513, 20.484], [-9.22, -7.123, 21.0], [-6.649, -6.761, 22.093], [-4.746, -10.654, 22.029], [-6.828, 2.575, 21.913], [-4.776, -1.171, 21.91], [-2.767, -4.788, 21.774], [-8.874, -3.119, 21.4], [-6.892, -9.268, 22.49], [-0.817, -1.768, 22.806], [-7.063, -0.018, 22.127], [-5.154, -3.676, 22.294], [-2.988, -7.413, 22.453], [-8.694, -5.332, 22.879], [-5.111, 1.212, 23.331], [-3.079, -2.544, 23.527], [-8.889, -0.312, 23.673], [-6.553, -3.737, 24.367], [-4.962, -7.282, 24.095], [-10.946, -5.606, 23.948], [-4.715, -0.797, 24.965], [-3.263, -5.262, 24.437], [-9.026, -2.939, 24.033], [-7.202, -6.274, 24.913], [-5.369, -9.919, 24.591], [-7.008, 3.222, 24.722]]}}], "notes_on_the_results": {"notes": ["in cells 1, 2, 3 and 4 the two interfaces together are rich in the semiconductor's anions, as the search could choose among a face's endings and add atoms; a real contact with fewer to draw on could have another barrier", "in 2 of its 4 cells the two crystals have mixed, so the interface isn't abrupt: the barrier there is that of the mixed layer found, and not of the contact's own crystal and face, and the interface energy includes the heat of that reaction, as far as this thin cell and short search let it go", "the search could add or remove atoms at the chemical potentials given, as if from a reservoir, and the interface energy includes what that gained; had the two crystals been their only source, with pure elements left over, the same cells would give 0.80 J/m², or less if those elements reacted in turn", "in cell 1 the thin contact has sheared, changed its structure or lost its order, as most atoms in its middle have left its crystal's sites, and the interface energy includes what that gained"]}, "run_times": ["structure search with the learned potential PET-MAD, 6 runs (169 to 230 atoms): 685 to 1,192 s each on 16 vCPUs (AMD EPYC, Intel Xeon).", "r²SCAN relaxation in our DFT code, 2 runs (169 to 175 atoms): 481 to 536 s each on 16 vCPUs (AMD EPYC, Intel Xeon).", "r²SCAN single point in our DFT code (175 atoms): 179 s on 60 vCPUs (AMD EPYC).", "r²SCAN relaxation in our DFT code, 2 runs (205 to 230 atoms): 180 to 934 s each on 60 vCPUs (AMD EPYC, Intel Xeon).", "r²SCAN single point in our DFT code, 2 runs (205 to 230 atoms): 187 to 204 s each on 60 vCPUs (AMD EPYC, Intel Xeon).", "r²SCAN single point in our DFT code (169 atoms): 322 s on 16 vCPUs (Intel Xeon)."]}